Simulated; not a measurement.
{"formula": "MgTeO3", "space_group": "Pnma", "property": "Bader charges", "method": {"name": "r²SCAN, with Bader's analysis of the density", "program": "our DFT code", "known_error": "In our tests on over 100 crystals, our DFT code's and VASP's mean charges of an element differed by 0.01 e in the median, and by about 0.3 e at most, in perchlorates, where our DFT code's match a calculation with all the electrons."}, "notes": ["A Bader charge is not an oxidation state: in a salt it's usually smaller, and in an alloy it also counts how the atoms share the space.", "Our own script averages the atoms' charges, and gives any maximum of the density on a bond between two like atoms of a non-metal or metalloid to those atoms.", "The values leave out spin–orbit coupling.", "The remaining notes are on the crystal's structure and ground state.", "The gap in r²SCAN is typically 20 to 30% too narrow, by our tests."], "structure": {"cell": {"a": 5.892, "b": 7.998, "c": 5.805}, "sites": [["Mg", "4a", 0, 0, 0], ["Te", "4c", 0.1266, 0.25, 0.4505], ["O", "4c", 0.4234, 0.25, 0.5778], ["O", "8d", 0.2165, 0.0653, 0.2685]], "relaxed_in": "r²SCAN", "starting_structure": "a calculated one from the Alexandria database"}, "values": {"mean_charges_e": {"Mg": 1.77, "Te": 2.32, "O": -1.36}, "mean_basin_volumes_Å3": {"Mg": 4.9, "Te": 18.1, "O": 15.1}}, "ground_state": {"method": "r²SCAN", "program": "our DFT code", "energy_above_hull_meV_per_atom": 64, "magnetic_order": "none"}, "run_times": {"this_property": ["Our DFT code, r²SCAN single point with Bader charges (20 atoms, 150 k-points): 27 s on 4 vCPUs (AMD EPYC)."]}}